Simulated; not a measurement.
{"property": "capture of carriers at a defect's level", "host": "silicon", "formula": "Si", "space_group": "Fd-3m", "defect": "Zn on a site of Si next to Zn on a site of Si", "symbol": "Zn_Si–Zn_Si", "level": "(0/-1)", "series": ["Capture at the levels of Zn_Si–Zn_Si in silicon", "Capture at the (0/-1) level of Zn_Si in silicon, alone and with a neighbouring defect"], "method": "Every value is calculated by DFT, and not measured, in our plane-wave PAW DFT code. Each is under its method's name: the screened hybrid HSE06; DD-r²SCAN, which is r²SCAN with a share of 1/ε∞ = 0.089 of unscreened exact exchange; the middle-range hybrid HISS; or plain r²SCAN, whose gap is too narrow. The cell has 216 sites, on r²SCAN's lattice, with a shifted 2×2×2 k-mesh and smooth cutoffs centred on 300 eV (HSE06 and HISS) and 360 eV (DD-r²SCAN and r²SCAN). Each charge's start came from a search of many sites, shapes and spins in r²SCAN and HSE06, on an earlier build. HSE06 relaxed those starts. To find two states that a downhill path joins, one charge's structure is then given the other charge and relaxed. Each method relaxed both states at those spins, and followed each along the line through the minima, with closed shells kept unpolarised. Lower electronic states were searched for at both minima's structures, and not at the other points. The points take a looser SCF tolerance than the default, which moved a test's energy by under 0.2 meV. Where the carrier leaves its orbital on the defect, the difference of the two curves is extended as a straight line. Levels have Kumagai and Oba's correction (Phys. Rev. B 89, 195205), and count from that method's own band edges. Cross-sections follow Alkauskas, Yan and Van de Walle (Phys. Rev. B 90, 075202), on each method's anharmonic curves. All take HSE06's electron–phonon coupling with the bands within 26 meV of the edge, uncorrected for the cell's charge, and a point charge's Sommerfeld factor at HSE06's harmonic mean mass. That analysis is by our own code. There is no spin–orbit coupling, dispersion term, vibrational entropy or narrowing of the gap by vibrations.", "lab_check": {"result": "This kind missed most of the marks that were set before it was compared with measurements. Only its levels passed. The figures are HSE06's, mostly for Si, Ge and GaN, and no gate oxide or silicon nitride was checked.", "levels": "Passed in HSE06 and DD-r²SCAN, and missed in the other two. 55 of 57 were found, and missed by 0.13 eV on average (10% of the gap), and by up to 0.67. DD-r²SCAN's missed by 0.13, HISS's by 0.18 and r²SCAN's by 0.28. Differences within a host missed by 0.14 eV, which is 90% of their mean size, though those over 0.2 eV had the right sign in 93% of pairs. The only three in oxides (Ga₂O₃ and ZnO) were all about 0.4 eV too shallow (34 to 71% of their depth). HSE06's gaps of GaN and AlN are 8% too narrow, and the other hybrids' 5 to 16% too wide. Oxides' gaps may be further off.", "relaxation_energies": "Missed. 20 were too large by 0.17 eV on average (53% of the measured mean), as an offset and not a factor, and the other hybrids' were larger still. In GaN about 0.07 eV of that comes from how the measured ones are defined. Changes within a host were good to 28%, and those over 0.1 eV had the right sign in 96% of pairs. Ten phonon energies were 37% too low, largely as they leave out the ions beyond the cell.", "light": "Missed. All 16 energies were too low, by 0.45 eV on average (17%; DD-r²SCAN's missed by 12% and HISS's by 11%) and by up to 1.3 in ZnO, though changes over 0.2 eV within a host all had the right sign. Ten widths in GaN were within 11% on average, but their order was unreliable.", "cross_sections": "Missed badly. 30 of 44 got a value. The 16 that release under three times their relaxation energy were off by a median factor of 10, and by up to 10⁵. The other 14 were off by a median factor of about 6,000, and by up to 10¹⁰ or more, nearly all too low, as were all 7 at attractive centres.", "barriers": "Missed. The cross-sections' own had a value for only 11, which missed by 0.02 eV on average, or as much as their size. Of the 16 classical barriers on the curves, 8 were under 0.1 eV, and the rest were 0.12 to 2.3 eV. So a high barrier or a small cross-section here doesn't show that the real capture is slow."}, "known_error": "A random sample, of 69 levels of 25 defects, was repeated in HSE06 in a cell about twice as large, at one k-point. In gaps over 2 eV the levels moved by 0.3% of the gap on average, the relaxation energies by 1.5% of their mean and the barriers by 5% of theirs. In narrower gaps those were 1.3%, 7% and 27%, the last mostly in a few cases. Cross-sections typically moved under twofold, but at worst by over 10⁵ (in Ge). By the later, fuller set of those repeats, about one in nine distances between the minima, and one in seven Huang–Rhys factors, moved by 10% or more. Searching 26 crossings in all coordinates changed their barriers by about 20% of their mean, and lowered 5 by over 0.1 eV. In a small cell, VASP's HSE06 repeated 172 sums of the two relaxation energies to 0.3% of their mean in the wider gaps, and to 0.5% in the narrower. In one more it ended in another electronic state, and was 55% higher. A barrier that rests on an extended curve is rough. Searching 61 defects again, with three times the random moves, found a lower state at 7 of their 183 stable charges (4%).", "definitions": "Q is the mass-weighted distance along the straight line from the higher charge's minimum (x = 0) to the lower's (x = 1). A charge's relaxation energy is its energy at the other's structure above its own minimum. Its phonon energy is from the cell's curvature along Q about that minimum, and its Huang–Rhys factor counts the phonons in its relaxation. A barrier on the curves is the least classical energy at which the two states meet, with the carrier at its band's edge. Tunnelling or a crossing off the line can make a real activation energy far lower, and a repulsive centre's field adds to it. Marcus's is (released − λ)²/4λ, for the mean relaxation energy λ, where the two are within twofold. A capture is inverted if it releases more than the final charge's relaxation energy. Light's energies are vertical ones, between the level and that band's edge. They're given where they lie in the gap and both charges keep the carrier on the defect, and don't show that it glows. A width is at half height, for a Gaussian. It takes one vibration along the line for all those in the cell, and so is narrower than they would give wherever soft and stiff ones both take part. A cross-section is for direct capture by many phonons alone, into one final structure, and is the coefficient over √(3kT/m), with the density-of-states mass. It leaves out capture through excited or hydrogen-like states, other vibrations, Auger capture and light, so a real one can be far larger. The carrier is taken to be in its band, though many oxides trap holes by themselves. A host's atom between the sites, with an empty site beside it, has sometimes just swung aside by about 1 Å, with its bonds whole. A small v is a vacancy.", "notes_with_values_in_HSE06_unless_they_name_another_method": ["Some of these results are doubtful; see the notes after them."], "band_gap_eV": {"HSE06": 1.14, "DD-r²SCAN": 1.15, "HISS": 1.42, "r²SCAN": 0.77}, "level_above_valence_band_eV": {"HSE06": 0.29, "DD-r²SCAN": 0.3, "HISS": 0.38, "r²SCAN": 0.15}, "distance_between_the_minima_u½Å": {"HSE06": 0.99, "DD-r²SCAN": 0.94, "HISS": 1.15, "r²SCAN": 0.61}, "longest_move_of_an_atom_Å": {"HSE06": 0.06, "DD-r²SCAN": 0.05, "HISS": 0.06, "r²SCAN": 0.04}, "states": [{"charge": 0, "net_spin_μB": 2, "structure_in_HSE06": "One Zn lies on a 4-fold site of Si, with 3 Si at 2.39 Å and 1 Zn at 2.79 Å. One Zn lies on a 4-fold site of Si, with 3 Si at 2.39 Å and 1 Zn at 2.79 Å. Those two atoms are 2.79 Å apart.", "relaxation_energy_eV": {"HSE06": 0.06, "DD-r²SCAN": 0.05, "HISS": 0.07, "r²SCAN": 0.03}, "phonon_energy_meV": {"HSE06": 22, "DD-r²SCAN": 22, "HISS": 21, "r²SCAN": 24}, "Huang_Rhys_factor": {"HSE06": 2.5, "DD-r²SCAN": 2.3, "HISS": 3.3, "r²SCAN": 1.1}}, {"charge": -1, "net_spin_μB": 1, "structure_in_HSE06": "One Zn lies on a 4-fold site of Si, with 3 Si at 2.33 to 2.38 Å and 1 Zn at 2.87 Å. One Zn lies on a 4-fold site of Si, with 3 Si at 2.33 to 2.38 Å and 1 Zn at 2.87 Å. Those two atoms are 2.87 Å apart.", "relaxation_energy_eV": {"HSE06": 0.05, "DD-r²SCAN": 0.05, "HISS": 0.08, "r²SCAN": 0.03}, "phonon_energy_meV": {"HSE06": 22, "DD-r²SCAN": 22, "HISS": 23, "r²SCAN": 24}, "Huang_Rhys_factor": {"HSE06": 2.4, "DD-r²SCAN": 2.2, "HISS": 3.5, "r²SCAN": 1.1}}], "electron_capture": {"reaction": "Zn_Si–Zn_Si(0) + e⁻ → Zn_Si–Zn_Si(-1)", "centre": "neutral", "energy_released_eV": {"HSE06": 0.84, "DD-r²SCAN": 0.85, "HISS": 1.04, "r²SCAN": 0.62}, "barrier_rests_on_an_extended_curve_in": "HISS", "barrier_on_the_curves_eV": {"HSE06": "not found, as the level stops moving", "DD-r²SCAN": "not found, as the level stops moving", "HISS": "over 2.5", "r²SCAN": "over 2.5"}, "Marcus's_barrier_eV": {"HSE06": "over 2.5", "DD-r²SCAN": "over 2.5", "HISS": "over 2.5", "r²SCAN": "over 2.5"}, "emitted_light_eV": {"HSE06": 0.79, "DD-r²SCAN": 0.81, "HISS": 0.96, "r²SCAN": 0.6}, "its_width_at_0_K_eV": {"HSE06": 0.07, "DD-r²SCAN": 0.07, "HISS": 0.1, "r²SCAN": 0.06}, "absorbed_light_that_frees_the_carrier_eV": {"HSE06": 0.9, "DD-r²SCAN": 0.9, "HISS": 1.11, "r²SCAN": 0.65}, "direct_multiphonon_cross_section_at_300_K_cm²": {"HISS": "under 1e-24", "r²SCAN": "under 1e-24"}, "in_HSE06": {"coupling_eV_per_u½Å": 0.0029, "coupling_taken_at": "Zn_Si–Zn_Si(-1)", "Sommerfeld_factor_at_300_K": 1.0}}, "hole_capture": {"reaction": "Zn_Si–Zn_Si(-1) + h⁺ → Zn_Si–Zn_Si(0)", "centre": "attractive", "energy_released_eV": {"HSE06": 0.29, "DD-r²SCAN": 0.3, "HISS": 0.38, "r²SCAN": 0.15}, "barrier_rests_on_an_extended_curve_in": "HSE06, DD-r²SCAN, HISS and r²SCAN", "barrier_on_the_curves_eV": {"HSE06": 0.3, "DD-r²SCAN": 0.36, "HISS": "0.4 to 2.4, by where the extension begins", "r²SCAN": 0.17}, "Marcus's_barrier_eV": {"HSE06": 0.27, "DD-r²SCAN": 0.32, "HISS": 0.3, "r²SCAN": 0.15}, "emitted_light_eV": {"HSE06": 0.24, "DD-r²SCAN": 0.25, "HISS": 0.31, "r²SCAN": 0.12}, "its_width_at_0_K_eV": {"HSE06": 0.08, "DD-r²SCAN": 0.08, "HISS": 0.09, "r²SCAN": 0.06}, "absorbed_light_that_frees_the_carrier_eV": {"HSE06": 0.35, "DD-r²SCAN": 0.34, "HISS": 0.46, "r²SCAN": 0.18}, "doubts_on_the_cross_section": "In HSE06 the capture releases over three times its relaxation energy, where one vibration gives far too little, and other routes usually take over. The coupling is that of one of several orbitals of nearly the same energy, so the carrier's own may differ. An attractive centre often captures much faster through its hydrogen-like states.", "direct_multiphonon_cross_section_at_300_K_cm²": {"HSE06": 1.8e-16, "DD-r²SCAN": 6.4e-17, "r²SCAN": 4e-15}, "its_range_among_the_hybrids_in_decades": 0.4, "in_HSE06": {"coupling_eV_per_u½Å": 0.02, "coupling_taken_at": "Zn_Si–Zn_Si(0)", "Sommerfeld_factor_at_300_K": 6.9, "coefficient_at_300_K_cm³_per_s": 2.8e-09, "cross_section_cm²": {"150 K": 3.4e-17, "450 K": 5.8e-16}, "its_activation_energy_near_300_K_eV": 0.07}}, "agreement_between_methods": {"the_level_lies": {"in the gap's lower half": "HSE06, DD-r²SCAN, HISS and r²SCAN"}, "the_electron's_capture_is": {"inverted": "HSE06, DD-r²SCAN, HISS and r²SCAN"}, "the_hole's_capture_is": {"inverted": "HSE06, DD-r²SCAN, HISS and r²SCAN"}, "range_of_λ_among_the_hybrids_as_percent_of_its_mean": 48}, "atoms_in_HSE06": {"orbital_that_takes_the_carrier": "By Löwdin's projections at x = 0.5 and one k-point, which can make like atoms differ, it has 12% on Si5 (mostly p), 12% on Si2 (mostly p), 12% on Si3 (mostly p) and 12% on Si4 (mostly p), and 16% on the half of the atoms that is furthest from the defect.", "bonds_and_near_distances_that_change_most_Å_from_0_to_-1": ["Zn1–Zn2 2.791 → 2.867", "Si4–Zn1 2.387 → 2.333", "Si3–Zn2 2.386 → 2.333", "Si6–Zn1 2.388 → 2.374", "Si7–Si9 2.351 → 2.338", "Si8–Si10 2.351 → 2.338"], "columns": "atom | place at x = 0, in Å from the defect's middle | move to x = 1, in Å | moments at x = 0 and 1, in μB", "nearest_atoms": ["Zn1 | 0.81 0.81 0.81 | 0.04 0.04 -0.01 | 0.14 0.07", "Zn2 | -0.81 -0.81 -0.81 | -0.04 -0.04 0.01 | 0.14 0.07", "Si1 | 0.79 -2.06 -2.06 | -0.01 0.04 -0.01 | 0.11 0.08", "Si2 | 2.06 -0.79 2.06 | -0.04 0.01 0.00 | 0.12 0.08", "Si3 | -2.06 -2.06 0.79 | 0.01 0.01 0.00 | 0.12 0.01", "Si4 | 2.06 2.06 -0.79 | -0.01 -0.01 0.00 | 0.12 0.01", "Si5 | -2.06 0.79 -2.06 | 0.04 -0.01 0.00 | 0.12 0.08", "Si6 | -0.79 2.06 2.06 | 0.01 -0.04 0.00 | 0.12 0.08", "Si7 | 3.43 0.68 -2.08 | 0.01 0.02 -0.01 | 0.02 0.01", "Si8 | -3.44 -0.68 2.08 | -0.01 -0.02 0.01 | 0.02 0.01", "Si9 | 4.79 2.05 -3.42 | 0.01 0.00 -0.01 | 0.02 0.00", "Si10 | -4.79 -2.05 3.43 | -0.01 0.00 0.01 | 0.02 0.00"]}, "curves_in_HSE06": {"columns": "x | Q in u½Å | the cell's energy in eV above its own minimum, of Zn_Si–Zn_Si(0) | of Zn_Si–Zn_Si(-1). Brackets mark a point that the curve leaves out, as one charge's electrons are changing their state there or before it, and a dash one that wasn't obtained.", "points": ["-7.13 | -7.04 | 2.585 | –", "-5.16 | -5.10 | 1.390 | –", "-3.34 | -3.29 | 0.593 | –", "-1.59 | -1.57 | 0.138 | (0.240)", "0.00 | 0.00 | 0.000 | 0.053", "0.25 | 0.25 | 0.003 | 0.031", "0.50 | 0.49 | 0.014 | 0.014", "0.75 | 0.74 | 0.031 | 0.004", "1.00 | 0.99 | 0.055 | 0.000", "2.57 | 2.54 | (0.363) | 0.152", "4.09 | 4.04 | (0.893) | 0.616", "5.59 | 5.52 | – | 1.415", "7.12 | 7.03 | – | 2.617"]}, "host_crystal": {"primitive_cell_Å": ["0.0000 2.7221 -2.7221", "-2.7221 -2.7221 0.0000", "0.0000 2.7221 2.7221"], "supercell_matrix": [[-3, -6, -3], [-3, 0, 3], [-3, 0, -3]], "nearest_image_Å": 16.3, "means_over_directions_in_HSE06": {"optical_permittivity": 11.22, "static_permittivity": 11.2}, "masses_of_one_band_and_valley_in_HSE06": {"electron": {"density_of_states": 0.32, "harmonic_mean": 0.26}, "hole": {"density_of_states": 0.57, "harmonic_mean": 0.22}}}, "notes_on_the_results": {"notes_with_values_in_HSE06_unless_they_name_another_method": ["Zn_Si–Zn_Si(0) has parallel spins that are shared among several atoms, which a hybrid's single determinant may favour too much.", "In the search for starts Zn_Si–Zn_Si(0) had another spin within 0.1 eV, so its spin is undecided.", "In r²SCAN the search's lowest Zn_Si–Zn_Si(0) had a net spin of 0 μB, but that method's values here are at HSE06's spin.", "At its own structure Zn_Si–Zn_Si(0) has a lower electronic state than the one whose values are given: by 0.07 eV in r²SCAN (net spin 0.5 μB).", "At the other charge's structure Zn_Si–Zn_Si(0) has a lower electronic state than the one whose values are given: by 0.08 eV in r²SCAN (net spin 0.5 μB).", "In HSE06 and DD-r²SCAN the level stops moving along the line before it reaches the conduction band. An excited state, which an extended curve may follow, or other motions could still take it there, so this doesn't show that electrons are captured slowly.", "In HISS the range of the hole's barrier includes an extension from a point at which two orbitals seem to mix, which tends to be too high."]}, "run_times": ["HSE06 relaxation and search for lower electronic states in our DFT code, 3 runs (216 atoms): 31 to 40 s each on one H100.", "HSE06 in our DFT code: both charges' relaxations, the points of both curves, and the searches for lower electronic states (216 atoms): 314 s on one H100.", "HSE06 relaxation of the perfect supercell, and band edges in the primitive cell, in our DFT code (216 atoms): 23 s on one H200.", "HSE06 electron–phonon couplings with the band edges in our DFT code (216 atoms): 295 s on one H100.", "DD-r²SCAN in our DFT code: both charges' relaxations, the points of both curves, and the searches for lower electronic states (216 atoms): 492 s on one H100.", "DD-r²SCAN relaxation of the perfect supercell, and band edges in the primitive cell, in our DFT code (216 atoms): 19 s on one H200.", "HISS in our DFT code: both charges' relaxations, the points of both curves, and the searches for lower electronic states (216 atoms): 433 s on one H100.", "HISS relaxation of the perfect supercell, and band edges in the primitive cell, in our DFT code (216 atoms): 29 s on one H100.", "r²SCAN in our DFT code: both charges' relaxations, the points of both curves, and the searches for lower electronic states (216 atoms): 3,680 s on 32 vCPUs (AMD EPYC 9755).", "r²SCAN relaxation of the perfect supercell, and band edges in the primitive cell, in our DFT code (216 atoms): 34 s on 32 vCPUs (AMD EPYC)."]}